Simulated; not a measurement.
{"material": "Au(001) on Sr-ended SrVO₃(001) (cubic perovskite structure)", "family": "metal films on metallic oxides", "design": {"metal": "Au(001)", "substrate": "SrVO3(001):Sr"}, "interface": "Au(001) on Sr-ended SrVO₃(001) (cubic perovskite structure)", "metal_structure": "fcc", "model": "A clean film on a clean face, at 0 K. It is strained to a common cell with at least six of its atoms to a layer, and never to a smaller one or a multiple of that, even where the two lattices match, so it usually meets the face at many different sites. The work of adhesion is the work to part them, or twice the metal's surface energy if that is less. The contact angle follows from it by the Young–Dupré equation.", "method": "r²SCAN+rVV10 with PAW at 450 eV, in the DFT code. The learned potential PET-MAD searched for the face's reconstruction and the film's placing, and DFT relaxed the lowest that it found, with the ceramic's lower half held and the film's outer layers rigid. There is no dipole correction. Each material's crystal and surface energy, and an insulator's band edges, were calculated once beforehand, and aren't among this design's timed runs.", "check_against_measurements": {"summary": "No measurement of wetting was found for these crystals, so the values are unchecked. On insulating oxides and halides, the same method's changes were 0.73 J/m² off, against 0.84 for predicting none.", "properties": {}}, "warnings": ["This face's ending names its highest atoms, or an ionic crystal's highest cation, which needn't make up its whole outer plane."], "caution": "Some of these results are doubtful; see the notes after them.", "work_of_adhesion_J_per_m2": 1.32, "work_to_part_J_per_m2": 1.32, "work_to_part_before_sides_relax_J_per_m2": 1.7, "work_to_part_by_PET_MAD_J_per_m2": 0.87, "given_back_as_sides_relax_J_per_m2": {"film": 0.01, "ceramic": 0.37}, "contact_angle_degrees": 93, "metal_surface_energy_J_per_m2": 1.39, "ceramic_surface_energy_mean_of_both_faces_J_per_m2": 1.51, "first_layer_above_highest_ceramic_atom_angstrom": 2.98, "first_layer_to_nearest_ceramic_atom": {"Au–Sr": {"least_angstrom": 3.15, "mean_angstrom": 3.38, "film_atoms": 9, "film_atoms_near_the_least": 7, "near_means_within_angstrom": 0.35}, "Au–O": {"least_angstrom": 3.14, "mean_angstrom": 3.49, "film_atoms": 9, "film_atoms_near_the_least": 5, "near_means_within_angstrom": 0.35}, "Au–V": {"least_angstrom": 4.91, "mean_angstrom": 5.15, "film_atoms": 9, "film_atoms_near_the_least": 7, "near_means_within_angstrom": 0.35}}, "in_the_top_angstrom_of_a_cell_of_the_bare_face": "1 O and 1 Sr", "area_angstrom2": 72.9, "film_principal_strains": [-0.0185, -0.0185], "angle_as_laid_between_film_shortest_in_plane_bond_and_face_shortest_repeat_degrees": 26.6, "k_mesh": [3, 3, 1], "crystals": ["SrVO₃ is indexed in Pm-3m, with a = 3.818 Å, as DFT relaxed it. It started from the Crystallography Open Database's entry 1512117, which PET-MAD relaxed first."], "structure_relaxed_by_PET_MAD": {"cell_angstrom": [[3.818, 7.636, 0.0], [-7.636, 3.818, 0.0], [0.0, 0.0, 30.029]], "elements": ["Sr", "Sr", "Sr", "Sr", "Sr", "O", "O", "O", "O", "O", "V", "V", "V", "V", "V", "O", "O", "O", "O", "O", "O", "O", "O", "O", "O", "Sr", "Sr", "Sr", "Sr", "Sr", "O", "O", "O", "O", "O", "V", "V", "V", "V", "V", "O", "O", "O", "O", "O", "O", "O", "O", "O", "O", "Sr", "Sr", "Sr", "Sr", "Sr", "O", "O", "O", "O", "O", "V", "V", "V", "V", "V", "O", "O", "O", "O", "O", "O", "O", "O", "O", "O", "Au", "Au", "Au", "Au", "Au", "Au", "Au", "Au", "Au", "Au", "Au", "Au", "Au", "Au", "Au", "Au", "Au", "Au", "Au", "Au", "Au", "Au", "Au", "Au", "Au", "Au", "Au", "Au", "Au", "Au", "Au", "Au", "Au", "Au", "Au", "Au"], "positions_angstrom": [[-3.847, 3.802, 15.104], [-3.806, 7.626, 15.064], [-3.822, 11.461, 15.08], [-0.023, 3.829, 15.077], [0.017, 7.643, 15.108], [-1.908, 1.915, 14.985], [-1.911, 5.726, 14.987], [-1.912, 9.537, 14.985], [-5.733, 5.728, 14.991], [1.915, 5.727, 14.989], [-1.914, 1.912, 13.2], [-1.913, 5.728, 13.201], [-1.912, 9.544, 13.199], [-5.73, 5.73, 13.201], [1.905, 5.728, 13.202], [-0.001, 9.545, 13.142], [-3.82, 5.727, 13.144], [-3.818, 9.545, 13.139], [-0.001, 1.909, 13.141], [0.0, 5.726, 13.144], [-1.911, 3.819, 13.139], [-1.91, 7.635, 13.138], [-5.729, 3.818, 13.145], [-5.729, 7.636, 13.142], [1.907, 7.636, 13.144], [-3.82, 3.818, 11.226], [-3.82, 7.636, 11.223], [-0.002, 0.0, 11.224], [-0.002, 3.818, 11.223], [-0.002, 7.635, 11.226], [-1.91, 1.908, 11.222], [-1.909, 5.726, 11.221], [-1.908, 9.545, 11.222], [-5.727, 5.726, 11.223], [1.908, 5.727, 11.222], [-1.909, 1.909, 9.314], [-1.909, 5.727, 9.314], [-1.909, 9.545, 9.314], [-5.727, 5.727, 9.314], [1.909, 5.727, 9.314], [-3.818, 1.909, 9.314], [-3.818, 5.727, 9.314], [-3.818, 9.545, 9.314], [0.0, 1.909, 9.314], [0.0, 5.727, 9.314], [-1.909, 3.818, 9.314], [-1.909, 7.636, 9.314], [-5.727, 3.818, 9.314], [1.909, 3.818, 9.314], [1.909, 7.636, 9.314], [-3.815, 3.817, 7.322], [-3.815, 7.635, 7.322], [-7.633, 3.817, 7.322], [0.003, 3.817, 7.322], [0.003, 7.635, 7.322], [-1.907, 1.906, 7.396], [-1.907, 5.724, 7.396], [-1.907, 9.542, 7.396], [-5.725, 5.724, 7.396], [1.91, 5.724, 7.396], [-1.907, 1.912, 5.61], [-1.907, 5.73, 5.61], [-1.907, 9.548, 5.61], [-5.725, 5.73, 5.61], [1.911, 5.73, 5.61], [-3.812, 1.912, 5.5], [-3.812, 5.73, 5.5], [-3.812, 9.548, 5.5], [0.006, 1.912, 5.5], [0.006, 5.73, 5.5], [-1.897, 3.811, 5.5], [-1.897, 7.629, 5.5], [-5.715, 3.811, 5.5], [-5.715, 7.629, 5.5], [1.92, 7.629, 5.5], [1.236, 11.966, 18.141], [3.755, 10.657, 18.194], [-1.308, 13.252, 18.11], [-0.062, 9.437, 18.125], [2.46, 8.133, 18.135], [-2.598, 10.719, 18.132], [2.455, 14.541, 18.135], [4.986, 13.229, 18.114], [-0.077, 15.828, 18.208], [0.566, 13.879, 20.316], [3.109, 12.612, 20.315], [5.652, 11.333, 20.322], [-0.702, 11.342, 20.306], [1.832, 10.054, 20.326], [4.391, 8.78, 20.317], [-1.974, 8.803, 20.325], [0.557, 7.514, 20.304], [3.098, 6.256, 20.32], [1.201, 11.976, 22.479], [3.746, 10.704, 22.479], [-1.344, 13.249, 22.479], [-0.072, 9.431, 22.479], [2.474, 8.158, 22.479], [-2.617, 10.704, 22.479], [2.474, 14.521, 22.479], [5.019, 13.249, 22.479], [-0.072, 15.794, 22.479], [0.565, 13.885, 24.529], [3.11, 12.612, 24.529], [5.655, 11.34, 24.529], [-0.708, 11.34, 24.529], [1.837, 10.067, 24.529], [4.383, 8.795, 24.529], [-1.98, 8.795, 24.529], [0.565, 7.522, 24.529], [3.11, 6.25, 24.529]]}, "structure_relaxed_by_DFT": {"cell_angstrom": [[3.818, 7.636, 0.0], [-7.636, 3.818, 0.0], [0.0, 0.0, 30.029]], "elements": ["Sr", "Sr", "Sr", "Sr", "Sr", "O", "O", "O", "O", "O", "V", "V", "V", "V", "V", "O", "O", "O", "O", "O", "O", "O", "O", "O", "O", "Sr", "Sr", "Sr", "Sr", "Sr", "O", "O", "O", "O", "O", "V", "V", "V", "V", "V", "O", "O", "O", "O", "O", "O", "O", "O", "O", "O", "Sr", "Sr", "Sr", "Sr", "Sr", "O", "O", "O", "O", "O", "V", "V", "V", "V", "V", "O", "O", "O", "O", "O", "O", "O", "O", "O", "O", "Au", "Au", "Au", "Au", "Au", "Au", "Au", "Au", "Au", "Au", "Au", "Au", "Au", "Au", "Au", "Au", "Au", "Au", "Au", "Au", "Au", "Au", "Au", "Au", "Au", "Au", "Au", "Au", "Au", "Au", "Au", "Au", "Au", "Au", "Au", "Au"], "positions_angstrom": [[-3.837, 3.807, 15.101], [-3.813, 7.624, 15.058], [-3.819, 11.459, 15.079], [-0.007, 3.833, 15.067], [0.016, 7.639, 15.11], [-1.91, 1.916, 14.968], [-1.91, 5.726, 14.969], [-1.91, 9.537, 14.968], [-5.732, 5.729, 14.973], [1.915, 5.728, 14.972], [-1.911, 1.911, 13.189], [-1.909, 5.727, 13.187], [-1.908, 9.543, 13.188], [-5.728, 5.726, 13.184], [1.908, 5.728, 13.184], [-0.001, 9.545, 13.134], [-3.82, 5.727, 13.134], [-3.818, 9.545, 13.13], [-0.001, 1.91, 13.131], [0.001, 5.727, 13.135], [-1.91, 3.819, 13.13], [-1.909, 7.635, 13.13], [-5.727, 3.817, 13.136], [-5.728, 7.636, 13.132], [1.908, 7.637, 13.135], [-3.818, 3.817, 11.226], [-3.817, 7.636, 11.222], [-0.0, 0.0, 11.224], [-0.001, 3.818, 11.223], [-0.0, 7.637, 11.226], [-1.91, 1.909, 11.223], [-1.909, 5.727, 11.224], [-1.908, 9.545, 11.223], [-5.727, 5.726, 11.226], [1.909, 5.728, 11.226], [-1.909, 1.909, 9.314], [-1.909, 5.727, 9.314], [-1.909, 9.545, 9.314], [-5.727, 5.727, 9.314], [1.909, 5.727, 9.314], [-3.818, 1.909, 9.314], [-3.818, 5.727, 9.314], [-3.818, 9.545, 9.314], [0.0, 1.909, 9.314], [0.0, 5.727, 9.314], [-1.909, 3.818, 9.314], [-1.909, 7.636, 9.314], [-5.727, 3.818, 9.314], [1.909, 3.818, 9.314], [1.909, 7.636, 9.314], [-3.815, 3.817, 7.322], [-3.815, 7.635, 7.322], [-7.633, 3.817, 7.322], [0.003, 3.817, 7.322], [0.003, 7.635, 7.322], [-1.907, 1.906, 7.396], [-1.907, 5.724, 7.396], [-1.907, 9.542, 7.396], [-5.725, 5.724, 7.396], [1.91, 5.724, 7.396], [-1.907, 1.912, 5.61], [-1.907, 5.73, 5.61], [-1.907, 9.548, 5.61], [-5.725, 5.73, 5.61], [1.911, 5.73, 5.61], [-3.812, 1.912, 5.5], [-3.812, 5.73, 5.5], [-3.812, 9.548, 5.5], [0.006, 1.912, 5.5], [0.006, 5.73, 5.5], [-1.897, 3.811, 5.5], [-1.897, 7.629, 5.5], [-5.715, 3.811, 5.5], [-5.715, 7.629, 5.5], [1.92, 7.629, 5.5], [1.223, 11.961, 18.099], [3.751, 10.669, 18.14], [-1.314, 13.244, 18.057], [-0.072, 9.433, 18.07], [2.458, 8.136, 18.089], [-2.614, 10.713, 18.093], [2.456, 14.537, 18.084], [4.982, 13.235, 18.058], [-0.084, 15.811, 18.156], [0.565, 13.878, 20.229], [3.107, 12.612, 20.228], [5.651, 11.332, 20.229], [-0.704, 11.339, 20.219], [1.832, 10.052, 20.238], [4.39, 8.783, 20.228], [-1.979, 8.801, 20.236], [0.555, 7.515, 20.217], [3.094, 6.25, 20.23], [1.2, 11.974, 22.335], [3.745, 10.701, 22.335], [-1.345, 13.246, 22.335], [-0.072, 9.428, 22.335], [2.473, 8.156, 22.335], [-2.618, 10.701, 22.335], [2.473, 14.519, 22.335], [5.018, 13.246, 22.335], [-0.072, 15.791, 22.335], [0.564, 13.883, 24.385], [3.109, 12.61, 24.385], [5.654, 11.337, 24.385], [-0.709, 11.337, 24.385], [1.836, 10.065, 24.385], [4.382, 8.792, 24.385], [-1.981, 8.792, 24.385], [0.564, 7.52, 24.385], [3.109, 6.247, 24.385]]}, "notes_on_the_results": {"known_limit": "There is no Hubbard U, and no spin unless the metal is a magnet, so the oxide's metal ions at the cut face may be poorly described. "}, "run_times": ["search of a film's placings with PET-MAD (111 atoms): 102 s on 16 vCPUs (AMD EPYC).", "r²SCAN+rVV10 relaxation of a slab, 5 runs (36 to 111 atoms): 62 to 266 s each on 16 vCPUs (AMD EPYC, Intel Xeon)."]}